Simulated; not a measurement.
{"formula": "Fr2KEuF6", "space_group": "Fm-3m", "property": "refractive index and optical absorption", "method": {"name": "r²SCAN by independent particles, moved to HSE06's gap, without excitons, local fields, phonons or spin–orbit coupling", "program": "dft", "known_error": "We have no test on magnets, and in our tests on 54 other crystals with direct gaps over 1.2 eV, it missed the refractive index measured below the gap by 3% on average."}, "notes": ["Spin–orbit coupling, which is left out, splits a partly filled f shell, and may change the gap and this spectrum markedly.", "The onsets share the error of HSE06's gap. We have no test on trivalent europium, whose empty 4f level may set the gap, and in our tests on three chalcogenides of divalent europium, whose gaps start from 4f levels, HSE06 was 1 to 1.5 eV narrower than the measured gap.", "The remaining notes are on the crystal's structure and ground state.", "Nearly all the compounds of Fr from which the hull is built are copies of like elements' compounds, so a missing competing phase is likelier than usual.", "r²SCAN puts Eu's filled 4f levels too high, which narrows the gap of a compound of divalent Eu or closes it, and its volume can be 5% too small. It also binds trivalent Eu too weakly, by about 0.6 eV for each Eu atom beyond its usual error, in our test against measurement.", "Beside the open 4f shell of trivalent Ce, Eu or Yb, the gap in r²SCAN usually opens at the 4f levels, and was 4 to 8 times too narrow in our tests on five oxides.", "With spin–orbit coupling a gap in r²SCAN is usually too narrow, so it needn't be nearer the real one than the gap without.", "r²SCAN can choose the wrong magnetic order, or give one to a crystal that really has none."], "caution": "Some of these results are doubtful; see the notes after them.", "values": {"refractive_index_at_long_wavelengths": 1.45, "electronic_permittivity": 2.11, "refractive_index_at_589_nm": 1.46, "abbe_number": 120, "onset_of_direct_absorption_at_1_per_μm_eV": 7.35, "onset_above_band_gap_eV": 2.07, "onset_of_direct_absorption_at_10_per_μm_eV": 8.35, "direct_absorption_at_589_nm_per_μm": 0, "efficiency_of_an_ideal_solar_cell_0.5_μm_thick_by_direct_absorption_percent": 0.0}, "structure": {"cell": {"a": 9.594}, "sites": [["Fr", "8c", 0.25, 0.25, 0.25], ["K", "4a", 0, 0, 0], ["Eu", "4b", 0.5, 0.5, 0.5], ["F", "24e", 0.2681, 0, 0]], "relaxed_in": "r²SCAN", "starting_structure": "a guess, made by putting other elements into another crystal's structure, with its cell estimated from like compounds, by learned potentials and a fit to DFT's volumes"}, "ground_state": {"method": "r²SCAN", "program": "dft", "energy_above_hull_meV_per_atom": 0, "magnetic_order": "ferromagnetic", "kind_of_order_is_decided_in_this_method": false}, "notes_on_the_results": {"notes": ["Every transition is moved up by 4.31 eV, which makes the least direct gap 5.31 eV, as in HSE06. The band gap in HSE06 is 5.28 eV, and without phonons nothing is absorbed between the two.", "The transition across r²SCAN's least direct gap, at L, is forbidden or nearly so: its Kane energy 2|p|²/m is under 0.01 eV. No transition at that point up to 3.0 eV higher has a mean Kane energy of 1 eV.", "Direct absorption that is under 1 per μm, but can still matter in a thick piece, begins at the least direct gap of 5.31 eV.", "Some polarisation reaches 1 per μm at 5.31 eV, and each has done so by 7.36 eV. But they don't all reach it at once until 7.63 eV.", "Up to 12 eV, the mean ε₂, smoothed by 0.1 eV, has a peak of 0.39 at 8.6 eV.", "The shift exceeds the gap that it corrects, so the strength of the absorption near the edge is uncertain. Where that absorption is strong, the index is uncertain too, even at long wavelengths. In a magnet one shift for all transitions is crude, and those within an ion's own shell, which colour many such crystals, are missing. Its magnetic order, with its orbitals, has less symmetry than the given structure, and so adds to any difference between polarisations. Domains, or warmth, would average that part out. r²SCAN misplaces the f levels of Eu, so the transitions from or to them are unreliable.", "The remaining notes are on the crystal's structure and ground state.", "Its Eu has a moment of about 6 μB, which marks it as trivalent, or nearly so. The real trivalent ion has no moment in its ground state, since its orbital moment, which is left out here, cancels its spin. r²SCAN also puts its one empty majority-spin 4f level at or just above the Fermi level, which closes any real gap or makes it far too narrow.", "The magnetic order is undecided, since the lowest states are too close to rank with confidence.", "A distortion to a lower symmetry strains the crystal by up to 0.4% and shifts atoms by up to 0.03 Å, which is averaged out in the structure that is given."]}, "run_times": {"this_property": ["HSE06 single point with band energies (10 atoms, 3×3×3 k-mesh, bands at 4 k-points, spin-polarised): 23 s on 16 vCPUs (Intel Xeon).", "r²SCAN single point with independent-particle optics, 2 runs (10 atoms, 6×6×6 k-mesh, spin-polarised): 48 s (1 k-point for the optics, 27 empty bands) and 7.5 min (54 empty bands, k·p interpolation between the k-points) on 4 vCPUs (AMD EPYC).", "Together these used 40 vCPU-minutes."]}}